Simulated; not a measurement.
{"formula": "Ba2LuSbO6", "space_group": "Fm-3m", "property": "effective masses", "method": {"name": "r²SCAN without spin–orbit coupling or phonons, as the bare bands' conductivity masses, averaged over each edge's carriers at 300 K", "program": "The DFT code and BoltzTraP2 26.3.1", "known_error": "In our tests against HSE06 with spin–orbit coupling, r²SCAN's mean masses were 8% off for the electrons of 12 semiconductors and 13% off for the holes of nine, which were mostly too light."}, "notes": ["The distance to the next band is the least at one k-point, among the states within 0.1 eV of the edge.", "r²SCAN puts lutetium's filled 4f level too high, so it may form the valence top here or mix into it, where a real crystal's doesn't.", "The remaining notes are on the crystal's structure and ground state.", "The gap in r²SCAN is typically 20 to 30% too narrow, by our tests."], "caution": "The crystal's structure or ground state is in some doubt; see the notes after the results.", "structure": {"cell": {"a": 8.365}, "sites": [["Ba", "8c", 0.25, 0.25, 0.25], ["Lu", "4a", 0, 0, 0], ["Sb", "4b", 0.5, 0.5, 0.5], ["O", "24e", 0.2617, 0, 0]], "relaxed_in": "r²SCAN", "starting_structure": "a calculated one from the Materials Project"}, "values": {"electron_mass_mₑ": 0.38, "electron_density_of_states_mass_mₑ": 0.37, "effective_density_of_conduction_states_at_300_K_per_cm3": 5.7e+18, "conduction_bottom_at": "Γ", "distance_to_the_next_conduction_band_eV": 0.94, "hole_mass_mₑ": 2.7, "hole_density_of_states_mass_mₑ": 9.0, "effective_density_of_valence_states_at_300_K_per_cm3": 6.8e+20, "valence_top_at": "Γ", "distance_to_the_next_valence_band_eV": 0.0}, "ground_state": {"method": "r²SCAN", "program": "dft", "energy_above_hull_meV_per_atom": 0, "magnetic_order": "none"}, "notes_on_the_results": {"notes": ["Three bands meet at the valence top.", "The remaining notes are on the crystal's structure and ground state.", "Learned potentials relaxed some other structures of this formula and put them higher, and DFT didn't calculate them, so one may still be lower."]}, "run_times": {"this_property": ["r²SCAN single point with band energies, 3 runs (10 atoms, 4×4×4 k-mesh): from 7 s (bands at 20 k-points) to 14 s (bands at 107 k-points) on 4 vCPUs (AMD EPYC), summing to 31 s.", "r²SCAN single point with band energies, 3 runs (10 atoms, 4×4×4 k-mesh): from 8 s to 12 s (both of those: bands at 320 k-points) on 16 vCPUs (AMD EPYC), summing to 29 s.", "BoltzTraP2, band interpolation and Boltzmann transport (10 atoms, 7 bands, 412 irreducible k-points): 15 s on 4 vCPUs (AMD EPYC).", "Together these used 11 vCPU-minutes."]}}